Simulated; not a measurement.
{"formula": "K2Tl2Se2S", "space_group": "C2/m", "property": "orbital make-up of the electronic states", "method": {"name": "r²SCAN+rVV10, with Löwdin's projections of the states", "program": "our DFT code", "known_error": "In our tests on 61 crystals, our DFT code and VASP agreed within 0.05 eV on a centre and 1 point on a share nine times in ten, but another choice of orbitals often changes a share by 10 to 60% of itself, and typically moves a centre by 0.1 eV, or by 0.3 for an early metal's d and 0.7 for a metal's p."}, "notes": ["Our DFT code projects the states on free atoms' orbitals, made orthogonal by Löwdin's method, and our own script averages over energy, so counts and shares are approximate.", "A shell's centre is the mean energy of the middle 80% of its filled states, over all its element's atoms, and its marks are the means around their 10% and 90% points. Its count includes its share of the bonds, so a formally empty shell has one too.", "Energies are from the valence-band top, and states are counted down to −17 eV. A shell may have gaps between its marks, so its centre is a mean and needn't be a level. Weight in a distant band can pull a mark far out, and the centre too.", "The shares of the highest filled and the lowest empty state are means over any states that are degenerate with them. Those within 0.3 eV can differ, since a flatter band nearby can outweigh that state.", "The rest of the states lies in shells that aren't named, such as most elements' outer s, or in no orbital, as between the atoms. Most metals' empty p shells aren't projected on, so their neighbours' counts and shares take in part of that weight.", "These states are calculated without spin–orbit coupling, which would split Se 4p and Tl 6p."], "caution": "The crystal's structure or ground state is in some doubt; see the notes after the results.", "structure": {"cell": {"a": 14.758, "b": 4.249, "c": 8.162, "beta": 119.08}, "sites": [["K", "4i", 0.4667, 0, 0.2483], ["Tl", "4i", 0.1957, 0, 0.2714], ["Se", "4i", 0.1563, 0, 0.5996], ["S", "2a", 0, 0, 0]], "relaxed_in": "r²SCAN+rVV10", "starting_structure": "a calculated one from the Alexandria database"}, "values": {"filled_shells": {"K 3p": {"electrons_per_atom": 6.0, "centre_eV": -14.09, "lower_mark_eV": -14.2, "upper_mark_eV": -13.8}, "Tl 6s": {"electrons_per_atom": 1.6, "centre_eV": -5.48, "lower_mark_eV": -8.3, "upper_mark_eV": -0.7}, "Tl 6p": {"electrons_per_atom": 1.3, "centre_eV": null, "lower_mark_eV": null, "upper_mark_eV": -1.6}, "Se 4p": {"electrons_per_atom": 4.7, "centre_eV": -2.18, "lower_mark_eV": -4.8, "upper_mark_eV": -0.8}, "S 3p": {"electrons_per_atom": 4.8, "centre_eV": -2.19, "lower_mark_eV": -4.8, "upper_mark_eV": -1.4}}, "shares_within_0.3_eV_of_the_valence_band_top_percent": {"Se 4p": 65, "Tl 6s": 23, "Tl 6p": 5, "S 3p": 1, "the rest": 6}, "shares_within_0.3_eV_of_the_conduction_band_bottom_percent": {"Se 4p": 34, "Tl 6s": 29, "S 3p": 16, "Tl 6p": 7, "the rest": 13}, "shares_of_the_highest_filled_state_percent": {"Se 4p": 69, "Tl 6s": 23, "Tl 6p": 3, "the rest": 4}, "shares_of_the_lowest_empty_state_percent": {"Tl 6s": 29, "Se 4p": 27, "S 3p": 18, "Tl 6p": 8, "the rest": 18}}, "ground_state": {"method": "r²SCAN+rVV10", "program": "our DFT code", "energy_above_hull_meV_per_atom": 63, "magnetic_order": "none"}, "notes_on_the_results": {"notes": ["Part of Tl 6p lies far down, among the s bands, which pull its lower mark down to −13.0 eV, and can pull its centre too, which comes out at −4.68 eV, so neither is given as a value.", "The highest energy at which K 3p holds most of the states is −13.93 eV, and the next band begins 0.70 eV above that.", "The remaining notes are on the crystal's structure and ground state.", "In r²SCAN+rVV10, a gap as narrow as this crystal's is often half the real one, or less."]}, "run_times": {"this_property": ["Our DFT code, r²SCAN+rVV10 single point with density of states (7 atoms, 196 k-points, 1,568-point k-mesh for the density of states): 47 s on 16 vCPUs (Intel Xeon)."]}}